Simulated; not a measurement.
{"formula": "CuN3", "space_group": "I4_1/amd", "property": "the electronic and static permittivities, Born charges and optical vibrations at Γ", "method": {"name": "the dielectric response, starting from the crystal as relaxed in PBEsol", "program": "our DFT code", "run_in": "PBEsol", "as_run": ["Our DFT code calculated the response to a field and the vibrations at Γ by perturbation theory in PBEsol, for the relaxed crystal."], "by_quantity": ["birefringence: PBEsol, of the electrons alone, at long wavelengths; in size", "refractive index: PBEsol, of the electrons alone, at long wavelengths"], "in_general": "Perturbation theory gives the electronic permittivity and, except in most magnets, the Born charges. Where it can't take the ground state's functional, another stands in. Harmonic vibrations give the ions' part. Against measurements, r²SCAN's electronic permittivity was typically 5% off (HSE06's 2%), at worst 31% high or 66% low, and the top frequency 3%. Across 120 crystals, r²SCAN's static permittivity was typically 4% off below 20, and 21% above. Our DFT code gives the electrons' response and force constants. A repeat uses VASP. Our own scripts take slopes where runs give only forces or Berry phases, impose symmetry and sum rules, find the modes, and apply Gonze and Lee's formulas.", "caveats": ["In our tests r²SCAN's ε∞ was 7% above measurement in GaAs, but 29% in Cu₂O, whose band edge has d states."]}, "notes": ["Our DFT code calculated the response to a field and the vibrations at Γ by perturbation theory in PBEsol, for the relaxed crystal."], "caution": "Some of these results are doubtful; see the notes after them.", "values": {"electronic_permittivity": 5.48, "static_permittivity": null, "refractive_index": 2.34, "birefringence": 1.116, "lowest_optical_vibration_at_Γ_in_cm⁻¹": -106, "highest_vibration_at_Γ_without_the_longitudinal_shift_in_cm⁻¹": 2200, "highest_vibration_at_Γ_with_the_longitudinal_shift_in_cm⁻¹": 2269}, "structure": {"origin_choice": 2, "cell": {"a": 8.585, "c": 5.773}, "sites": [["Cu", "8c", 0, 0, 0], ["N", "8d", 0, 0, 0.5], ["N", "16h", 0, 0.0464, 0.6917]], "relaxed_in": "PBEsol", "starting_structure": "a measured one from the Crystallography Open Database"}, "notes_on_the_results": {"notes": ["Electronic permittivity ε∞, with the ions held: 3.64 in the plane of a and b and 9.15 along c, with a mean of 5.48. Well below the gap and above the vibrations, the mean gives a refractive index of 2.340, and the birefringence is 1.116, with the higher index for a field along c. In PBEsol, whose gaps are usually too narrow, the least direct gap is only 1.33 eV, so the index and the figures that follow from it may be too large. In our tests r²SCAN's ε∞ was 7% above measurement in GaAs, but 29% in Cu₂O, whose band edge has d states.", "Born charges in e, as means over directions: Cu +0.87 (principal values −0.15, +1.15 and +1.63), N1 +1.74 (principal values −0.29, −0.16 and +5.66), N2 −1.31 (principal values −3.28, −0.49 and −0.15).", "The static permittivity is too unsure to count as a result. A vibration at Γ is imaginary, at 106i cm⁻¹, so in PBEsol the crystal would distort, unless zero-point motion or heat holds it. The ions' response holds only at a minimum. Moving the atoms along the vibration at 106i cm⁻¹ would lower the space group to I-42d. From the electrons and the real vibrations alone, the static permittivity would be 4.57 in the plane of a and b and 13.5 along c, with a mean of 7.53.", "Optical vibrations at Γ, without the longitudinal shift, run from 106i to 2200 cm⁻¹, and number 45. Other imaginary ones lie at 85i and 79i cm⁻¹. The lowest one's kinetic energy is 78% N and 22% Cu, and the highest one's 100% N. With the field that a long polar wave brings, the highest frequency in any direction is 2269 cm⁻¹.", "By site, the lowest vibration's kinetic energy is 62% N2, 22% Cu and 16% N1."], "on_the_method": {"caveats": ["In PBEsol, whose gaps are usually too narrow, the least direct gap is only 1.33 eV, so the index and the figures that follow from it may be too large.", "The static permittivity is too unsure to count as a result. A vibration at Γ is imaginary, at 106i cm⁻¹, so in PBEsol the crystal would distort, unless zero-point motion or heat holds it.", "Other imaginary ones lie at 85i and 79i cm⁻¹."]}}, "run_times": {"this_calculation": ["Our DFT code, PBEsol DFPT Γ-point phonons, permittivity and Born charges with their ground state (16 atoms, 108 k-points, 576-point k-mesh for the field's response in a reduced basis): 4.7 min on 16 vCPUs (Intel Xeon)."]}}